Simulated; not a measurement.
{"formula": "Li2LaAtO6", "space_group": "R-3", "property": "refractive index and optical absorption", "method": {"name": "r²SCAN by independent particles, moved to HSE06's gap, without excitons, local fields, phonons or spin–orbit coupling", "program": "dft", "known_error": "In our tests on 54 crystals with direct gaps over 1.2 eV, it missed the refractive index measured below the gap by 3% on average, while Abbe numbers were about a quarter too high, and absorption near the edge was often only half the measured."}, "notes": ["If p, d or f levels of At form a band edge, spin–orbit coupling mixes them, which can brighten a weak or forbidden transition, though not one that parity forbids. r²SCAN misplaces the f levels of La, so the transitions from or to them are unreliable.", "The onsets share the error of HSE06's gap. In our tests on 150 semiconductors to which it gave 1 to 4 eV, HSE06 missed the measured gap by 0.3 eV on average, and was up to about 1 eV too narrow in ionic ones.", "Coordinates of k are in the reciprocal axes of the conventional cell.", "The remaining notes are on the crystal's structure and ground state.", "Nearly all the compounds of At from which the hull is built are copies of like elements' compounds, so a missing competing phase is likelier than usual.", "Spin–orbit coupling, left out unless a result names it, is strong in At. In our r²SCAN tests it raised four astatides' formation energies by 0.2 eV per At atom, lowered KAtF₄'s by as much, and narrowed the astatides' gaps by up to 0.9 eV.", "The gap in r²SCAN is typically 20 to 30% too narrow, by our tests."], "caution": "Some of these results are doubtful; see the notes after them.", "values": {"refractive_index_at_long_wavelengths": 1.96, "electronic_permittivity": 3.84, "refractive_index_at_589_nm": 2.03, "refractive_index_at_589_nm_by_polarisation": {"across c": 2.01, "along c": 2.05}, "birefringence_at_long_wavelengths": 0.032, "birefringence_at_589_nm": 0.035, "abbe_number": 17, "onset_of_direct_absorption_at_1_per_μm_eV": 3.28, "onset_above_band_gap_eV": 0.23, "onset_of_direct_absorption_at_10_per_μm_eV": 3.8, "direct_absorption_at_589_nm_per_μm": 0, "efficiency_of_an_ideal_solar_cell_0.5_μm_thick_by_direct_absorption_percent": 2.2}, "structure": {"cell": {"a": 5.296, "c": 16.483}, "sites": [["Li", "6c", 0, 0, 0.1959], ["La", "3a", 0, 0, 0], ["At", "3b", 0, 0, 0.5], ["O", "18f", 0.0072, 0.3137, 0.5682]], "relaxed_in": "r²SCAN", "starting_structure": "a guess, made by putting other elements into another crystal's structure, with its cell estimated from like compounds, by learned potentials and a fit to DFT's volumes"}, "ground_state": {"method": "r²SCAN", "program": "dft", "energy_above_hull_meV_per_atom": 41, "magnetic_order": "none"}, "notes_on_the_results": {"notes": ["Every transition is moved up by 1.12 eV, which makes the least direct gap 3.24 eV, as in HSE06. The band gap in HSE06 is 3.05 eV, and without phonons nothing is absorbed between the two.", "The transition across r²SCAN's least direct gap, at a point near k = (0.13, 0.44, 0.94), is weak: its Kane energy 2|p|²/m is 0.02 eV, as a mean over polarisations. No transition at that point up to 3.0 eV higher has a mean Kane energy of 1 eV.", "The polarisations' onsets lie close together: their spread, from where one reaches 1 per μm to where all do, is 0.02 eV.", "Up to 10 eV, the mean ε₂, smoothed by 0.1 eV, has peaks of 3.4 at 4.3 eV, 1.7 at 7.3 eV and 8.6 at 8.3 eV.", "Sunlight (AM1.5G) offers 1.6 mA/cm² above the band gap of 3.05 eV, of which a film 500 nm thick on a mirror, with no reflection at its front, absorbs 0.9 by direct transitions. With only the radiative loss of a perfect absorber with that gap, a film's efficiency would be 2.2%.", "Spin–orbit coupling, which is left out, widens the least direct gap by 0.06 eV, and may move the onsets by as much."]}, "run_times": {"this_property": ["HSE06 single point with band energies (10 atoms, 81 k-points, bands at 4 k-points): 27 s on 16 vCPUs (Intel Xeon).", "r²SCAN single point with independent-particle optics, 2 runs (10 atoms, 162 k-points): 18 s (1 k-point for the optics, 27 empty bands) and 20 min (42 empty bands, k·p interpolation between the k-points) on 4 vCPUs (Intel Xeon).", "Together these used 89 vCPU-minutes."]}}